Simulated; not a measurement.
{"what": "Modifying a surface, as before an etch: added HF, on bare rutile GeO₂(110)", "coverage": "3 HF molecules in the cell, which is 2.8 per nm², or 1/2 for each (1×1) cell of the unreconstructed face", "series": "The coverage changes, through 1, 2, 3, 4, 6 and 9 in the cell.", "method": "Plane-wave PAW DFT in our DFT code, with a smooth cutoff centred on 570 eV, a Γ-centred 2×2 mesh, a dipole correction, and Gaussian smearing of 0.02 eV, extrapolated to zero. Slabs and gases were relaxed in r²SCAN+rVV10. RPBE, rev-vdW-DF2 and HSE06 are single points on the r²SCAN+rVV10 structures and lattice, and of those only rev-vdW-DF2 has dispersion. The cell keeps the untreated lattice, so a modified layer can be strained. Energies have no zero-point, thermal or spin–orbit terms, and none is a barrier. Each slab's energy had a search for lower electronic states, spin-polarised ones included (a lighter one in HSE06). Each gas is the lowest of a few shapes, in each functional's own lowest spin, which needn't be the measured ground state.", "starting_surface": "Ge₄₈O₉₆, over 107.1 Å². The slab was cut from the bulk crystal, with 4 trilayers, of which the lowest 2 are held. Its back is bare and relaxed. Binding on this face changes with the number of layers. On the bare slab, split water is bound about 0.1 eV (7%) more weakly than with five or six.", "search": "Basin hopping with short anneals, on the learned potentials PET-MAD-XS and PET-MAD-S (1.6), which have no spin, tried 7,430 structures, with the added atoms on the surface, in its bonds and beneath it. The lowest structures at a lower coverage (repeated at other sites) and with other added elements were also tried here, first on a learned potential. The surface's own atoms could move, but none was added or lost. A structure didn't count if a molecule had come off (but for a hydride that hydrogen bonds hold), if two like added atoms had bonded, if one lay among the held atoms, or if it stood over 6 Å above the starting top. DFT calculated 16 of them and relaxed 9, with PET-MAD-S choosing the optimiser's steps. The lowest in this cell needn't be the real surface's form, nor one that it can reach.", "known_errors": "This surface's values haven't been checked against measurements. On elemental metals, r²SCAN+rVV10 overbound 14 measured adatoms by a mean 12% of their bonds (0.41 eV), and RPBE erred by 5%. Against nine measured enthalpies of reactions among main-group gases, the bare electronic energies were off by a mean 2% (0.16 eV) in r²SCAN+rVV10, 8% in RPBE, 5% in rev-vdW-DF2 and 2% in HSE06. Against four of tungsten's fluorides, which also lack spin–orbit coupling, r²SCAN+rVV10 overbound by a mean 7% (0.9 eV). Removal energies haven't been checked against measurements, and aren't etch rates. They can jump by several eV between coverages, with how well the hole heals. Of about 1,600 whose remaining atoms another calculation also reached, a fifth were over 10% lower with the rest in its lowest known form. RPBE's removal energies can be far below the others'. In one test each on Si, TiN and HfO₂, relaxing the slabs in RPBE at its own volume raised them by 1, 5 and 19% (up to 0.65 eV), which closed under a fifth of that difference. A second search, twice as hard and from another seed, ended over 0.05 eV a cell above or below the first in 3 of 78 plain overlayers, and in 33 of 76 rebuilt layers. Those 33 differed by a median 3% of the mean reaction energy (0.04 eV), and four by over 10%. On the same structures and one k-point, VASP differed from our DFT code by a mean 0.7% in both 173 reaction energies (0.01 eV) and 100 removal energies (0.03 eV).", "lowest_structure_in_r²SCAN+rVV10": "The added atoms lie on the surface, and break none of its back bonds. Still whole: 0 of the 3 HF.", "reaction_energies_eV (negative is downhill)": [{"reaction": "HF(g) → HF(surface, split or whole)", "mean_from_the_starting_surface": {"r²SCAN+rVV10": -1.9, "RPBE": -1.06, "rev-vdW-DF2": -1.57, "HSE06": -1.59}, "methods_on_its_sign": "they agree", "mean_from_2_to_3_in_the_cell": {"r²SCAN+rVV10": -1.82, "RPBE": -1.01, "rev-vdW-DF2": -1.52, "HSE06": -1.48}}], "taking_off_an_atom": {"about": "The energy to take one atom of the surface into the gas, alone or with ligands from within 5 Å. PET-MAD-S ranked up to 12 unlike atoms that have enough within that reach, mostly with only their own and the nearest others, and DFT relaxed what the easiest of those left behind. That had no further search, so each value is an upper bound on its reaction's energy in this cell. A lone atom was taken from a modified site. Bonds and moves are net changes, since a like atom can drop into the hole. Only these products were tried.", "from_this_surface": [{"leaves_as": "H₂O(g)", "its_unpaired_electrons_in_r²SCAN+rVV10": 0, "energy_eV": {"r²SCAN+rVV10": 3.5, "RPBE": 2.23, "rev-vdW-DF2": 3.07, "HSE06": 3.06}, "methods_on_the_sign": "they agree", "bonds_cut": {"Ge–O": 2, "O–H": 2}, "its_ligands": "It had none of its 2 ligands, and took 2 from other atoms.", "atoms_tried": 3, "largest_move_of_the_rest_Å": 0.3}]}, "the_modified_layer": {"about": "All in r²SCAN+rVV10, as means over each group. For the surface's own atoms, two numbers are the values before and after the modification. Bonds are judged by distance. A back bond joins two of the starting surface's atoms, other than H and terminal groups, and counts as broken once it's 25% longer or another atom has gone into it. ICOHP (more negative for a stronger covalent bond, and not a bond energy) and the bond order ICOBI come from our DFT code's own, still provisional projection, and compare only between bonds of the same elements. Bader's charges are left out where their basins are in doubt. Löwdin's depend on the projection, and show only trends.", "added_atoms": [{"atoms": "3 F, bonded to 1 Ge", "height_over_those_Å": 1.76, "Bader_charge_e": -0.74, "Löwdin_charge_e": -0.51, "F–Ge": {"length_Å": 1.772, "ICOHP_eV": -6.78, "ICOBI": 0.56}}, {"atoms": "3 H, bonded to 1 O", "height_over_those_Å": 0.54, "Bader_charge_e": 0.65, "Löwdin_charge_e": 0.44, "H–O": {"length_Å": 0.979, "ICOHP_eV": -9.1, "ICOBI": 0.75}}], "lowest_and_highest_added_atom_over_the_starting_top_Å": [0.54, 0.57], "mean_distance_to_the_nearest_like_added_atom_Å": {"H": 5.74, "F": 5.74}, "the_surface's_atoms": [{"atoms": "3 Ge, bonded to 1 F of the added atoms", "rise_Å": 0.25, "Bader_charge_e": [2.52, 2.61], "change_of_Löwdin_charge_e": 0.02, "back_bonds_an_atom": {"before": 5.0, "kept": 5.0}, "kept_back_bonds": {"to": "O", "length_Å": [1.852, 1.917], "ICOHP_eV": [-6.25, -5.38], "ICOBI": [0.613, 0.508]}}, {"atoms": "3 O, bonded to 1 H of the added atoms", "rise_Å": 0.03, "Bader_charge_e": [-1.23, -1.24], "change_of_Löwdin_charge_e": 0.1, "back_bonds_an_atom": {"before": 2.0, "kept": 2.0}, "kept_back_bonds": {"to": "Ge", "length_Å": [1.787, 1.922], "ICOHP_eV": [-7.64, -5.24], "ICOBI": [0.73, 0.494]}}], "broken_back_bonds_in_the_cell": 0}, "levels_eV": {"about": "The edges are the highest filled and lowest empty levels on the mesh, from the vacuum over the top face. The whole slab's are often states of its untreated back, so the upper half's take only levels with a third or more of their weight above about the starting slab's middle, and can jump by 1 eV or more as a level crosses that share. They are a thin slab's, which may be surface states, and aren't the bulk's ionisation energy or electron affinity.", "edges": {"r²SCAN+rVV10": {"before": {"whole_slab": [-8.27, -5.98], "upper_half": [-8.28, -5.98]}, "after": {"whole_slab": [-8.04, -5.65], "upper_half": [-8.25, -5.01]}}, "HSE06": {"before": {"whole_slab": [-9.12, -5.65], "upper_half": [-9.13, -5.65]}, "after": {"whole_slab": [-8.9, -5.33], "upper_half": [-9.16, -4.67]}}}, "rise_of_the_vacuum_level_over_the_held_atoms'_potential": {"r²SCAN+rVV10": -0.22, "RPBE": -0.17, "rev-vdW-DF2": -0.2, "HSE06": -0.21}}, "other_structures": {"others_that_r²SCAN+rVV10_relaxed_to_within_0.01_to_0.2_eV_a_cell": 2, "some_with_other_sites_or_bonds (which needn't be the next lowest)": [{"r²SCAN+rVV10_energy_above_this_one_eV_a_cell": 1.0, "added_atoms": "3 H bonded to 1 O; 2 F bonded to 2 Ge; 1 F bonded to 1 Ge. Broken bonds of the surface's own: 4. New ones: 2."}]}, "structure": {"about": "Relaxed in r²SCAN+rVV10, in Cartesian Å, and without its 102 deepest atoms.", "cell": [[10.619, 0.0, 0.0], [3.333, 10.083, 0.0], [0.0, 0.0, 31.0]], "added": ["H 9.81 6.02 14.50", "H 3.84 9.38 14.50", "H 5.16 2.66 14.50", "F 10.96 4.42 14.47", "F 5.00 7.78 14.47", "F 6.31 1.06 14.47"], "others": ["O 3.36 10.04 13.96", "O 4.68 3.32 13.96", "O 9.33 6.68 13.96", "O 2.30 1.72 13.87", "O 6.95 5.08 13.87", "O 11.60 8.44 13.87", "O 8.35 0.78 12.76", "O 2.38 4.14 12.76", "O 4.62 5.76 12.76", "O 7.03 7.50 12.76", "O 10.59 2.40 12.76", "O 9.27 9.12 12.76", "Ge 1.18 0.90 12.74", "Ge 3.43 2.52 12.74", "Ge 5.83 4.26 12.74", "Ge 8.08 5.88 12.74", "Ge 10.48 7.62 12.74", "Ge 12.73 9.24 12.74", "Ge 11.10 4.22 12.71", "Ge 5.14 7.58 12.71", "Ge 6.45 0.86 12.71", "O 11.60 6.06 12.62", "O 9.21 4.33 12.62", "O 5.63 9.42 12.62", "O 6.95 2.70 12.62", "O 3.24 7.69 12.62", "O 4.56 0.97 12.62", "Ge 8.77 2.55 12.42", "Ge 2.80 5.91 12.42", "Ge 7.45 9.27 12.42", "O 10.59 0.04 11.52", "O 4.62 3.40 11.52", "O 9.27 6.76 11.52", "O 2.27 1.75 11.43", "O 6.92 5.11 11.43", "O 11.57 8.47 11.43", "O 11.13 4.19 10.74", "O 5.16 7.55 10.74", "O 6.48 0.83 10.74", "O 8.80 2.51 10.64", "O 2.84 5.87 10.64", "O 7.49 9.23 10.64"]}, "beyond_DFT": {"method": "The RPA is exact exchange and the random-phase approximation's correlation on PBEsol's orbitals, in our DFT code, as single points without spin on the r²SCAN+rVV10 structures, and rSE adds renormalised single excitations. The slabs have one shifted k-point, or 2×2 where that needed a large correction, and 10 Å or more of vacuum, and the response a cutoff of 200 eV, with our DFT code's own corrections for the mesh and that cutoff. A 2×2 mesh moved three such energies by at most 2%, and six with large corrections by 1 to 22% (about 0.02 eV at most). 400 eV moved three on Si(100) by about 1%. These values haven't been checked against measurements.", "k_mesh": "1×1", "reaction": "HF(g) → HF(surface, split or whole)", "mean_from_the_starting_surface_eV": {"RPA": -1.67, "RPA+rSE": -1.72}}, "run_times": ["r²SCAN+rVV10 relaxation of the starting surface in our DFT code, with other functionals' single points (144 atoms): 1,311 s on 16 vCPUs (Intel Xeon).", "r²SCAN+rVV10 relaxations of a gas in our DFT code, with other functionals' single points, 2 runs (2 to 3 atoms): 800 to 1,851 s each on 8 vCPUs (AMD EPYC).", "relaxations with the treatment undone, on the learned potential PET-MAD-S (1.6): 44 s on 16 vCPUs (Intel Xeon 6975P-C).", "HSE06 single points in our DFT code, from r²SCAN+rVV10's states, 2 runs (144 to 150 atoms): 51 to 91 s each on one H100.", "basin hopping on the learned potentials PET-MAD-XS and PET-MAD-S (1.6), 2 runs (150 atoms): 2,391 to 3,406 s each on 16 vCPUs (AMD EPYC, Intel Xeon).", "r²SCAN+rVV10 relaxations of a coverage's candidates in our DFT code, with other functionals' single points (150 atoms): 2,114 s on 16 vCPUs (AMD EPYC).", "relaxations with a learned potential, and not DFT, 2 runs (150 atoms): 2 s each on one shared H100.", "r²SCAN+rVV10 relaxations of the surfaces that products leave behind, in our DFT code, with other functionals' single points (147 atoms): 933 s on 16 vCPUs (AMD EPYC).", "the RPA on PBEsol's orbitals, in our DFT code, 2 runs (144 to 150 atoms): 55 to 61 s each on one H100.", "the RPA on PBEsol's orbitals, in our DFT code (2 atoms): 10 s on one H200."]}